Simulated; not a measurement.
{"formula": "Rb3LaCl6", "space_group": "R-3", "property": "Bader charges", "method": {"name": "r²SCAN+rVV10, with Bader's analysis of the density", "program": "our DFT code", "known_error": "In our tests on over 100 crystals, our DFT code's and VASP's mean charges of an element differed by 0.01 e in the median, and by about 0.3 e at most, in perchlorates, where our DFT code's match a calculation with all the electrons."}, "notes": ["A Bader charge is not an oxidation state: in a salt it's usually smaller, and in an alloy it also counts how the atoms share the space.", "Our own script averages the atoms' charges, and gives any maximum of the density on a bond between two like atoms of a non-metal or metalloid to those atoms.", "The remaining notes are on the crystal's structure and ground state.", "The gap of a halide in r²SCAN+rVV10 is typically 25 to 35% too narrow, by our tests."], "caution": "The crystal's structure or ground state is in some doubt; see the notes after the results.", "values": {"mean_charges_e": {"Rb": 0.88, "La": 2.11, "Cl": -0.79}, "mean_basin_volumes_Å3": {"Rb": 28.7, "La": 20.6, "Cl": 37.8}}, "structure": {"cell": {"a": 8.196, "c": 19}, "sites": [["Rb", "3a", 0, 0, 0], ["Rb", "6c", 0, 0, 0.2746], ["La", "3b", 0, 0, 0.5], ["Cl", "18f", 0.0362, 0.2896, 0.587]], "relaxed_in": "r²SCAN+rVV10", "starting_structure": "a calculated one from the Open Quantum Materials Database"}, "ground_state": {"method": "r²SCAN+rVV10", "program": "our DFT code", "energy_above_hull_meV_per_atom": 68, "magnetic_order": "none"}, "notes_on_the_results": {"notes": ["The basins leave out 10% of the cell, where the density is under 0.001 electrons per bohr³.", "The remaining notes are on the crystal's structure and ground state.", "Another structure of this formula, one built by analogy with a form of Rb₃SmCl₆, in space group C2/c, lies 33 meV per atom below the crystal."]}, "run_times": {"this_property": ["Our DFT code, r²SCAN+rVV10 single point with Bader charges (10 atoms, 5×5×5 k-mesh): 36 s on 4 vCPUs (Intel Xeon)."]}}